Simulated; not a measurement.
{"material": "amorphous Nb₀.₈Pr₀.₂O₂.₃ on GaN", "family": "amorphous insulators on GaN and silicon carbide", "design": {"channel": "GaN", "host": "Nb", "guest": "Pr", "share": 0.2, "nitrogen": 0}, "what": "one periodic stack of amorphous Nb₀.₈Pr₀.₂O₂.₃ and GaN(0001), with two interfaces", "formula": "Ga120Nb24Pr6H18N120O78", "method": "Quenched from the melt with the learned potential PET-MAD, and partly relaxed in r²SCAN (our DFT code) with the channel's inner planes held. The barriers use this stack's line-up, HSE06 edges for the channel, and dielectric-dependent PBE0 edges for the vibrating glass. The channel is two mirrored halves, whose backs are capped with hydrogen and face each other across a gap.", "check_against_measurements": {"summary": "Barriers for holes were compared with 18 photoemission values from three groups, mostly of simple oxides on GaN. A change of insulator within one group's values was 0.63 eV off, against 1.03 eV for predicting no change, but among the metal oxides alone it was hardly better than predicting no change. Barriers for electrons failed the same check (1.6 eV off, no better than no change), and oxynitrides, the interface's own dipole and the other properties are unchecked.", "properties": {"barrier for holes": {"bar": "missed, with an error in a change of 0.63 eV, where 0.5 was allowed and predicting no change gives 1.03", "least_change_taken_as_resolved": "0.65 eV"}}, "failed": {"barrier for electrons": "an error in a change of 1.63 eV, against a bar of 0.50 and 1.60 for predicting no change"}}, "known_limit": "Against 12 measured cases on GaN and SiC, ten of this method's conduction edges were within about 0.8 eV, as often high as low. MgO's was about 3 eV too low, and that of an oxide of Al and Ti 1.5 eV too high. So a change in the barrier for electrons between insulators was no better than predicting none. Where our DFT code holds a lanthanide's 4f shell in the core, it uses pslibrary's PAW files with an added f projector. That projector was set by agreement with VASP, so a repeat in VASP isn't wholly independent.", "caveats": ["The learned potential treated Pr as La. DFT has Pr with its 4f shell in the core, so the edges leave out any 4f levels.", "By our own rule, a cell is partly crystallised if its cations' strongest Bragg peak is over half a perfect crystal's. Glassy ones have 0.15 to 0.4 of it, and some lie between.", "The hybrid's gaps of these glasses can miss those of real films by about 2 eV either way. Silica's is 9.9 eV against a measured 8.9 (Afanas'ev and Stesmans, 2000), and MgO's barriers on GaN are 2.3 eV for holes and 0.1 for electrons, against a measured 1.2 and 2.8 (Supardan and colleagues, 2019)."], "quench_ps": 13.8, "partly_crystallised": false, "strongest_bragg_peak_of_the_cations": 0.247, "barriers_ev": {"electrons": 1.173, "holes": 1.031}, "r2scan_gap_at_one_k_point_ev": 2.312, "largest_force_left_ev_angstrom": 0.065, "structure_from_learned_potential": {"lattice_angstrom": [[9.567, 5.524, 0.0], [-9.567, 5.524, 0.0], [0.0, 0.0, 49.142]], "sites_fractional": [["Ga", 0.0032, 0.5035, 0.5699], ["Ga", 0.1698, 0.8332, 0.5703], ["Ga", 0.0048, 0.0051, 0.5713], ["Ga", 0.1708, 0.3394, 0.5699], ["Ga", 0.3351, 0.6662, 0.5729], ["Ga", 0.3369, 0.1688, 0.5706], ["Ga", 0.5016, 0.5003, 0.5695], ["Ga", 0.6672, 0.8339, 0.5643], ["Ga", 0.507, 0.0041, 0.5729], ["Ga", 0.6709, 0.3363, 0.5706], ["Ga", 0.8353, 0.668, 0.5715], ["Ga", 0.8382, 0.1736, 0.572], ["N", 0.1712, 0.6682, 0.5577], ["N", 0.3389, 0.0012, 0.5589], ["N", 0.1705, 0.1699, 0.5579], ["N", 0.3369, 0.5027, 0.5572], ["N", 0.501, 0.8363, 0.5583], ["N", 0.5031, 0.333, 0.5575], ["N", 0.6694, 0.6688, 0.5569], ["N", 0.8356, 0.0035, 0.5587], ["N", 0.6706, 0.1683, 0.5584], ["N", 0.8357, 0.5039, 0.5572], ["N", 0.0023, 0.8371, 0.5589], ["N", 0.0025, 0.3359, 0.5572], ["Ga", 0.1673, 0.6664, 0.5182], ["Ga", 0.3345, 0.0002, 0.5186], ["Ga", 0.1677, 0.1675, 0.5181], ["Ga", 0.3336, 0.5006, 0.518], ["Ga", 0.4978, 0.8335, 0.5179], ["Ga", 0.5005, 0.3328, 0.518], ["Ga", 0.6671, 0.6654, 0.5171], ["Ga", 0.8353, 0.0024, 0.5177], ["Ga", 0.6671, 0.1667, 0.5186], ["Ga", 0.8336, 0.5003, 0.518], ["Ga", 0.0001, 0.8336, 0.5186], ["Ga", 0.0003, 0.3338, 0.5179], ["N", 0.0, 0.5, 0.5051], ["N", 0.1667, 0.8333, 0.5051], ["N", 0.0, 0.0, 0.5051], ["N", 0.1667, 0.3333, 0.5051], ["N", 0.3333, 0.6667, 0.5051], ["N", 0.3333, 0.1667, 0.5051], ["N", 0.5, 0.5, 0.5051], ["N", 0.6667, 0.8333, 0.5051], ["N", 0.5, 0.0, 0.5051], ["N", 0.6667, 0.3333, 0.5051], ["N", 0.8333, 0.6667, 0.5051], ["N", 0.8333, 0.1667, 0.5051], ["Ga", 0.0, 0.5, 0.4652], ["Ga", 0.1667, 0.8333, 0.4652], ["Ga", 0.0, 0.0, 0.4652], ["Ga", 0.1667, 0.3333, 0.4652], ["Ga", 0.3333, 0.6667, 0.4652], ["Ga", 0.3333, 0.1667, 0.4652], ["Ga", 0.5, 0.5, 0.4652], ["Ga", 0.6667, 0.8333, 0.4652], ["Ga", 0.5, 0.0, 0.4652], ["Ga", 0.6667, 0.3333, 0.4652], ["Ga", 0.8333, 0.6667, 0.4652], ["Ga", 0.8333, 0.1667, 0.4652], ["N", 0.1667, 0.6667, 0.4522], ["N", 0.3333, 1.0, 0.4522], ["N", 0.1667, 0.1667, 0.4522], ["N", 0.3333, 0.5, 0.4522], ["N", 0.5, 0.8333, 0.4522], ["N", 0.5, 0.3333, 0.4522], ["N", 0.6667, 0.6667, 0.4522], ["N", 0.8333, 1.0, 0.4522], ["N", 0.6667, 0.1667, 0.4522], ["N", 0.8333, 0.5, 0.4522], ["N", 0.0, 0.8333, 0.4522], ["N", 1.0, 0.3333, 0.4522], ["Ga", 0.1667, 0.6667, 0.4124], ["Ga", 0.3333, 1.0, 0.4124], ["Ga", 0.1667, 0.1667, 0.4124], ["Ga", 0.3333, 0.5, 0.4124], ["Ga", 0.5, 0.8333, 0.4124], ["Ga", 0.5, 0.3333, 0.4124], ["Ga", 0.6667, 0.6667, 0.4124], ["Ga", 0.8333, 1.0, 0.4124], ["Ga", 0.6667, 0.1667, 0.4124], ["Ga", 0.8333, 0.5, 0.4124], ["Ga", 0.0, 0.8333, 0.4124], ["Ga", 1.0, 0.3333, 0.4124], ["N", 0.0, 0.5, 0.3994], ["N", 0.1667, 0.8333, 0.3994], ["N", 0.0, 0.0, 0.3994], ["N", 0.1667, 0.3333, 0.3994], ["N", 0.3333, 0.6667, 0.3994], ["N", 0.3333, 0.1667, 0.3994], ["N", 0.5, 0.5, 0.3994], ["N", 0.6667, 0.8333, 0.3994], ["N", 0.5, 0.0, 0.3994], ["N", 0.6667, 0.3333, 0.3994], ["N", 0.8333, 0.6667, 0.3994], ["N", 0.8333, 0.1667, 0.3994], ["Ga", 0.0, 0.5, 0.3595], ["Ga", 0.1667, 0.8333, 0.3595], ["Ga", 0.0, 0.0, 0.3595], ["Ga", 0.1667, 0.3333, 0.3595], ["Ga", 0.3333, 0.6667, 0.3595], ["Ga", 0.3333, 0.1667, 0.3595], ["Ga", 0.5, 0.5, 0.3595], ["Ga", 0.6667, 0.8333, 0.3595], ["Ga", 0.5, 0.0, 0.3595], ["Ga", 0.6667, 0.3333, 0.3595], ["Ga", 0.8333, 0.6667, 0.3595], ["Ga", 0.8333, 0.1667, 0.3595], ["N", 0.1667, 0.6667, 0.3465], ["N", 0.3333, 1.0, 0.3465], ["N", 0.1667, 0.1667, 0.3465], ["N", 0.3333, 0.5, 0.3465], ["N", 0.5, 0.8333, 0.3465], ["N", 0.5, 0.3333, 0.3465], ["N", 0.6667, 0.6667, 0.3465], ["N", 0.8333, 1.0, 0.3465], ["N", 0.6667, 0.1667, 0.3465], ["N", 0.8333, 0.5, 0.3465], ["N", 0.0, 0.8333, 0.3465], ["N", 1.0, 0.3333, 0.3465], ["H", 0.3333, 1.0, 0.3258], ["H", 0.1667, 0.1667, 0.3258], ["H", 0.3333, 0.5, 0.3258], ["H", 0.5, 0.8333, 0.3258], ["H", 0.6667, 0.6667, 0.3258], ["H", 0.6667, 0.1667, 0.3258], ["H", 0.8333, 0.5, 0.3258], ["H", 0.0, 0.8333, 0.3258], ["H", 1.0, 0.3333, 0.3258], ["Ga", 0.0004, 0.504, 0.9991], ["Ga", 0.1705, 0.838, 1.0], ["Ga", 0.0067, 0.0056, 0.999], ["Ga", 0.1689, 0.3388, 0.0008], ["Ga", 0.3373, 0.6699, 0.0006], ["Ga", 0.3362, 0.1743, 0.0042], ["Ga", 0.5013, 0.5015, 0.9993], ["Ga", 0.6701, 0.839, 0.999], ["Ga", 0.5026, 0.0046, 0.0018], ["Ga", 0.6696, 0.3369, 0.0011], ["Ga", 0.8355, 0.6719, 0.9981], ["Ga", 0.8351, 0.1679, 0.0011], ["N", 0.1684, 0.6696, 0.0119], ["N", 0.3354, 0.0039, 0.0139], ["N", 0.1663, 0.172, 0.014], ["N", 0.3367, 0.5034, 0.0129], ["N", 0.5033, 0.8369, 0.0138], ["N", 0.5057, 0.3394, 0.0144], ["N", 0.6675, 0.6702, 0.0116], ["N", 0.8389, 0.0026, 0.0125], ["N", 0.6705, 0.1709, 0.0133], ["N", 0.8354, 0.5049, 0.0125], ["N", 0.0031, 0.8375, 0.0124], ["N", 0.0003, 0.3378, 0.0134], ["Ga", 0.1667, 0.6668, 0.0524], ["Ga", 0.3334, 0.9996, 0.0534], ["Ga", 0.1653, 0.1669, 0.0534], ["Ga", 0.3342, 0.5004, 0.0528], ["Ga", 0.5009, 0.8335, 0.053], ["Ga", 0.5015, 0.3351, 0.0536], ["Ga", 0.667, 0.6672, 0.0519], ["Ga", 0.8342, 0.9998, 0.0525], ["Ga", 0.6674, 0.1674, 0.0532], ["Ga", 0.8341, 0.5012, 0.0524], ["Ga", 0.0001, 0.8338, 0.0523], ["Ga", 0.0001, 0.3343, 0.0528], ["N", 0.0, 0.5, 0.0659], ["N", 0.1667, 0.8333, 0.0659], ["N", 0.0, 0.0, 0.0659], ["N", 0.1667, 0.3333, 0.0659], ["N", 0.3333, 0.6667, 0.0659], ["N", 0.3333, 0.1667, 0.0659], ["N", 0.5, 0.5, 0.0659], ["N", 0.6667, 0.8333, 0.0659], ["N", 0.5, 0.0, 0.0659], ["N", 0.6667, 0.3333, 0.0659], ["N", 0.8333, 0.6667, 0.0659], ["N", 0.8333, 0.1667, 0.0659], ["Ga", 0.0, 0.5, 0.1057], ["Ga", 0.1667, 0.8333, 0.1057], ["Ga", 0.0, 0.0, 0.1057], ["Ga", 0.1667, 0.3333, 0.1057], ["Ga", 0.3333, 0.6667, 0.1057], ["Ga", 0.3333, 0.1667, 0.1057], ["Ga", 0.5, 0.5, 0.1057], ["Ga", 0.6667, 0.8333, 0.1057], ["Ga", 0.5, 0.0, 0.1057], ["Ga", 0.6667, 0.3333, 0.1057], ["Ga", 0.8333, 0.6667, 0.1057], ["Ga", 0.8333, 0.1667, 0.1057], ["N", 0.1667, 0.6667, 0.1187], ["N", 0.3333, 1.0, 0.1187], ["N", 0.1667, 0.1667, 0.1187], ["N", 0.3333, 0.5, 0.1187], ["N", 0.5, 0.8333, 0.1187], ["N", 0.5, 0.3333, 0.1187], ["N", 0.6667, 0.6667, 0.1187], ["N", 0.8333, 1.0, 0.1187], ["N", 0.6667, 0.1667, 0.1187], ["N", 0.8333, 0.5, 0.1187], ["N", 0.0, 0.8333, 0.1187], ["N", 1.0, 0.3333, 0.1187], ["Ga", 0.1667, 0.6667, 0.1586], ["Ga", 0.3333, 1.0, 0.1586], ["Ga", 0.1667, 0.1667, 0.1586], ["Ga", 0.3333, 0.5, 0.1586], ["Ga", 0.5, 0.8333, 0.1586], ["Ga", 0.5, 0.3333, 0.1586], ["Ga", 0.6667, 0.6667, 0.1586], ["Ga", 0.8333, 1.0, 0.1586], ["Ga", 0.6667, 0.1667, 0.1586], ["Ga", 0.8333, 0.5, 0.1586], ["Ga", 0.0, 0.8333, 0.1586], ["Ga", 1.0, 0.3333, 0.1586], ["N", 0.0, 0.5, 0.1716], ["N", 0.1667, 0.8333, 0.1716], ["N", 0.0, 0.0, 0.1716], ["N", 0.1667, 0.3333, 0.1716], ["N", 0.3333, 0.6667, 0.1716], ["N", 0.3333, 0.1667, 0.1716], ["N", 0.5, 0.5, 0.1716], ["N", 0.6667, 0.8333, 0.1716], ["N", 0.5, 0.0, 0.1716], ["N", 0.6667, 0.3333, 0.1716], ["N", 0.8333, 0.6667, 0.1716], ["N", 0.8333, 0.1667, 0.1716], ["Ga", 0.0, 0.5, 0.2114], ["Ga", 0.1667, 0.8333, 0.2114], ["Ga", 0.0, 0.0, 0.2114], ["Ga", 0.1667, 0.3333, 0.2114], ["Ga", 0.3333, 0.6667, 0.2114], ["Ga", 0.3333, 0.1667, 0.2114], ["Ga", 0.5, 0.5, 0.2114], ["Ga", 0.6667, 0.8333, 0.2114], ["Ga", 0.5, 0.0, 0.2114], ["Ga", 0.6667, 0.3333, 0.2114], ["Ga", 0.8333, 0.6667, 0.2114], ["Ga", 0.8333, 0.1667, 0.2114], ["N", 0.1667, 0.6667, 0.2244], ["N", 0.3333, 1.0, 0.2244], ["N", 0.1667, 0.1667, 0.2244], ["N", 0.3333, 0.5, 0.2244], ["N", 0.5, 0.8333, 0.2244], ["N", 0.5, 0.3333, 0.2244], ["N", 0.6667, 0.6667, 0.2244], ["N", 0.8333, 1.0, 0.2244], ["N", 0.6667, 0.1667, 0.2244], ["N", 0.8333, 0.5, 0.2244], ["N", 0.0, 0.8333, 0.2244], ["N", 1.0, 0.3333, 0.2244], ["H", 0.3333, 1.0, 0.2452], ["H", 0.1667, 0.1667, 0.2452], ["H", 0.3333, 0.5, 0.2452], ["H", 0.5, 0.8333, 0.2452], ["H", 0.6667, 0.6667, 0.2452], ["H", 0.6667, 0.1667, 0.2452], ["H", 0.8333, 0.5, 0.2452], ["H", 0.0, 0.8333, 0.2452], ["H", 1.0, 0.3333, 0.2452], ["O", 0.8556, 0.6513, 0.768], ["O", 0.8933, 0.3756, 0.9124], ["Pr", 0.8804, 0.5852, 0.9268], ["Pr", 0.3192, 0.052, 0.875], ["Nb", 0.6635, 0.5365, 0.6326], ["Nb", 0.8242, 0.1491, 0.6803], ["O", 0.1897, 0.8684, 0.962], ["Nb", 0.135, 0.3242, 0.7865], ["O", 0.5807, 0.0533, 0.8126], ["O", 0.4896, 0.4638, 0.9621], ["O", 0.6209, 0.6445, 0.652], ["Nb", 0.3338, 0.1844, 0.6448], ["O", 0.0371, 0.972, 0.8589], ["O", 0.334, 0.1924, 0.9672], ["O", 0.6193, 0.4517, 0.9132], ["O", 0.0073, 0.0503, 0.608], ["O", 0.8264, 0.0229, 0.8241], ["O", 0.2557, 0.5378, 0.6821], ["O", 0.2205, 0.8104, 0.7805], ["O", 0.8524, 0.1755, 0.9628], ["Nb", 0.0269, 0.1973, 0.6287], ["O", 0.0434, 0.0227, 0.9608], ["O", 0.5195, 0.9989, 0.8689], ["O", 0.2527, 0.8861, 0.8352], ["O", 0.7953, 0.0884, 0.718], ["O", 0.6439, 0.9757, 0.6718], ["O", 0.9839, 0.3484, 0.6534], ["O", 0.5111, 0.002, 0.9644], ["O", 0.513, 0.4957, 0.6061], ["O", 0.3537, 0.6641, 0.6088], ["Nb", 0.8474, 0.3838, 0.6313], ["O", 0.8439, 0.77, 0.8989], ["O", 0.8733, 0.787, 0.8266], ["Nb", 0.4961, 0.8504, 0.9453], ["O", 0.3655, 0.6922, 0.9632], ["O", 0.3991, 0.8695, 0.9148], ["Nb", 0.909, 0.27, 0.8823], ["O", 0.5441, 0.0131, 0.6102], ["O", 0.9647, 0.1611, 0.7729], ["O", 0.1677, 0.3488, 0.6076], ["O", 0.1161, 0.3871, 0.7499], ["O", 0.1846, 0.9706, 0.6558], ["O", 0.8244, 0.0698, 0.8824], ["Nb", 0.0861, 0.5133, 0.6874], ["O", 0.9864, 0.4908, 0.9609], ["Pr", 0.0361, 0.584, 0.7649], ["O", 0.152, 0.3612, 0.9639], ["O", 0.3962, 0.1389, 0.7808], ["O", 0.6727, 0.8689, 0.9619], ["O", 0.4819, 0.3629, 0.65], ["O", 0.7221, 0.2107, 0.656], ["O", 0.6357, 0.6721, 0.8027], ["O", 0.0596, 0.3901, 0.8631], ["O", 0.3551, 0.6262, 0.8177], ["O", 0.4525, 0.1165, 0.6614], ["Nb", 0.9179, 0.2411, 0.7423], ["O", 0.326, 0.358, 0.7862], ["O", 0.744, 0.5636, 0.8603], ["Nb", 0.9933, 0.3275, 0.945], ["O", 0.6497, 0.3281, 0.9626], ["O", 0.9831, 0.5003, 0.6069], ["Nb", 0.4815, 0.8204, 0.8831], ["O", 0.1644, 0.8178, 0.6074], ["Nb", 0.5087, 0.3287, 0.943], ["Nb", 0.514, 0.6472, 0.8304], ["O", 0.6021, 0.8301, 0.913], ["Nb", 0.2061, 0.0239, 0.9443], ["Nb", 0.7905, 0.6113, 0.8017], ["O", 0.3095, 0.6861, 0.874], ["O", 0.9591, 0.3239, 0.7033], ["Nb", 0.541, 0.0242, 0.6481], ["O", 0.3336, 0.1576, 0.6082], ["O", 0.9391, 0.5873, 0.8131], ["Nb", 0.6758, 0.0502, 0.8402], ["O", 0.0958, 0.4524, 0.8005], ["O", 0.0718, 0.6407, 0.6616], ["O", 0.1051, 0.2063, 0.8196], ["O", 0.0995, 0.9745, 0.7984], ["O", 0.5916, 0.8354, 0.8482], ["O", 0.3632, 0.8471, 0.6526], ["O", 0.5097, 0.6139, 0.875], ["Pr", 0.3652, 0.5312, 0.6399], ["O", 0.0291, 0.6957, 0.8747], ["Pr", 0.1433, 0.6105, 0.8395], ["Nb", 0.5528, 0.472, 0.8747], ["O", 0.846, 0.678, 0.9614], ["Nb", 0.9087, 0.7533, 0.8651], ["Pr", 0.8568, 0.9642, 0.9221], ["O", 0.6897, 0.3408, 0.6079], ["Nb", 0.2648, 0.9635, 0.801], ["O", 0.8029, 0.6584, 0.6079], ["O", 0.0145, 0.2315, 0.9152], ["O", 0.7713, 0.2392, 0.8545], ["O", 0.8446, 0.3386, 0.7553], ["O", 0.1285, 0.973, 0.9107], ["O", 0.3619, 0.1649, 0.8308], ["Nb", 0.9908, 0.014, 0.8247], ["O", 0.4842, 0.4551, 0.8356], ["O", 0.6369, 0.4167, 0.7991], ["O", 0.4142, 0.2933, 0.8788], ["O", 0.7955, 0.491, 0.6521], ["Nb", 0.1853, 0.8143, 0.6441], ["O", 0.8706, 0.2037, 0.6094], ["O", 0.9274, 0.0884, 0.6626], ["Nb", 0.4415, 0.2957, 0.8031], ["O", 0.3917, 0.1498, 0.9233], ["O", 0.1997, 0.2413, 0.6513], ["O", 0.0892, 0.6035, 0.7184]]}, "structure_after_r2scan": {"lattice_angstrom": [[9.567, 5.524, 0.0], [-9.567, 5.524, 0.0], [0.0, 0.0, 49.142]], "sites_fractional": [["Ga", 0.0009, 0.5018, 0.5705], ["Ga", 0.1672, 0.831, 0.571], ["Ga", 0.0027, 0.0036, 0.5712], ["Ga", 0.1687, 0.3377, 0.5703], ["Ga", 0.3337, 0.6641, 0.5736], ["Ga", 0.3347, 0.1671, 0.5709], ["Ga", 0.4992, 0.4983, 0.5696], ["Ga", 0.6653, 0.8328, 0.5648], ["Ga", 0.5043, 0.0019, 0.5727], ["Ga", 0.6687, 0.3343, 0.5706], ["Ga", 0.8325, 0.666, 0.5719], ["Ga", 0.8357, 0.1716, 0.5718], ["N", 0.1691, 0.6663, 0.5581], ["N", 0.3359, 0.9992, 0.559], ["N", 0.1689, 0.1687, 0.5579], ["N", 0.3347, 0.5008, 0.5573], ["N", 0.4988, 0.8342, 0.5583], ["N", 0.5011, 0.3311, 0.5575], ["N", 0.6671, 0.6673, 0.5571], ["N", 0.8338, 0.0021, 0.5584], ["N", 0.6684, 0.1666, 0.5582], ["N", 0.8339, 0.5025, 0.5574], ["N", 0.9999, 0.835, 0.559], ["N", 0.0009, 0.3349, 0.5573], ["Ga", 0.1671, 0.6661, 0.5186], ["Ga", 0.334, 0.9999, 0.5188], ["Ga", 0.1676, 0.1677, 0.5183], ["Ga", 0.3331, 0.5004, 0.5182], ["Ga", 0.4975, 0.8332, 0.5181], ["Ga", 0.5002, 0.3326, 0.5181], ["Ga", 0.6669, 0.6653, 0.5174], ["Ga", 0.8349, 0.0022, 0.5178], ["Ga", 0.6668, 0.1666, 0.5185], ["Ga", 0.8335, 0.5002, 0.5182], ["Ga", 0.9999, 0.8333, 0.5188], ["Ga", 0.0003, 0.334, 0.5181], ["N", 0.0, 0.5, 0.5051], ["N", 0.1667, 0.8333, 0.5051], ["N", 0.0, 0.0, 0.5051], ["N", 0.1667, 0.3333, 0.5051], ["N", 0.3333, 0.6667, 0.5051], ["N", 0.3333, 0.1667, 0.5051], ["N", 0.5, 0.5, 0.5051], ["N", 0.6667, 0.8333, 0.5051], ["N", 0.5, 0.0, 0.5051], ["N", 0.6667, 0.3333, 0.5051], ["N", 0.8333, 0.6667, 0.5051], ["N", 0.8333, 0.1667, 0.5051], ["Ga", 0.0, 0.5, 0.4652], ["Ga", 0.1667, 0.8333, 0.4652], ["Ga", 0.0, 0.0, 0.4652], ["Ga", 0.1667, 0.3333, 0.4652], ["Ga", 0.3333, 0.6667, 0.4652], ["Ga", 0.3333, 0.1667, 0.4652], ["Ga", 0.5, 0.5, 0.4652], ["Ga", 0.6667, 0.8333, 0.4652], ["Ga", 0.5, 0.0, 0.4652], ["Ga", 0.6667, 0.3333, 0.4652], ["Ga", 0.8333, 0.6667, 0.4652], ["Ga", 0.8333, 0.1667, 0.4652], ["N", 0.1667, 0.6667, 0.4522], ["N", 0.3333, 1.0, 0.4522], ["N", 0.1667, 0.1667, 0.4522], ["N", 0.3333, 0.5, 0.4522], ["N", 0.5, 0.8333, 0.4522], ["N", 0.5, 0.3333, 0.4522], ["N", 0.6667, 0.6667, 0.4522], ["N", 0.8333, 1.0, 0.4522], ["N", 0.6667, 0.1667, 0.4522], ["N", 0.8333, 0.5, 0.4522], ["N", 0.0, 0.8333, 0.4522], ["N", 1.0, 0.3333, 0.4522], ["Ga", 0.1667, 0.6667, 0.4124], ["Ga", 0.3333, 1.0, 0.4124], ["Ga", 0.1667, 0.1667, 0.4124], ["Ga", 0.3333, 0.5, 0.4124], ["Ga", 0.5, 0.8333, 0.4124], ["Ga", 0.5, 0.3333, 0.4124], ["Ga", 0.6667, 0.6667, 0.4124], ["Ga", 0.8333, 1.0, 0.4124], ["Ga", 0.6667, 0.1667, 0.4124], ["Ga", 0.8333, 0.5, 0.4124], ["Ga", 0.0, 0.8333, 0.4124], ["Ga", 1.0, 0.3333, 0.4124], ["N", 0.0, 0.5, 0.3994], ["N", 0.1667, 0.8333, 0.3994], ["N", 0.0, 0.0, 0.3994], ["N", 0.1667, 0.3333, 0.3994], ["N", 0.3333, 0.6667, 0.3994], ["N", 0.3333, 0.1667, 0.3994], ["N", 0.5, 0.5, 0.3994], ["N", 0.6667, 0.8333, 0.3994], ["N", 0.5, 0.0, 0.3994], ["N", 0.6667, 0.3333, 0.3994], ["N", 0.8333, 0.6667, 0.3994], ["N", 0.8333, 0.1667, 0.3994], ["Ga", 0.0, 0.5, 0.3595], ["Ga", 0.1667, 0.8333, 0.3595], ["Ga", 0.0, 0.0, 0.3595], ["Ga", 0.1667, 0.3333, 0.3595], ["Ga", 0.3333, 0.6667, 0.3595], ["Ga", 0.3333, 0.1667, 0.3595], ["Ga", 0.5, 0.5, 0.3595], ["Ga", 0.6667, 0.8333, 0.3595], ["Ga", 0.5, 0.0, 0.3595], ["Ga", 0.6667, 0.3333, 0.3595], ["Ga", 0.8333, 0.6667, 0.3595], ["Ga", 0.8333, 0.1667, 0.3595], ["N", 0.1667, 0.6667, 0.3465], ["N", 0.3333, 1.0, 0.3465], ["N", 0.1667, 0.1667, 0.3465], ["N", 0.3333, 0.5, 0.3465], ["N", 0.5, 0.8333, 0.3465], ["N", 0.5, 0.3333, 0.3465], ["N", 0.6667, 0.6667, 0.3465], ["N", 0.8333, 1.0, 0.3465], ["N", 0.6667, 0.1667, 0.3465], ["N", 0.8333, 0.5, 0.3465], ["N", 0.0, 0.8333, 0.3465], ["N", 1.0, 0.3333, 0.3465], ["H", 0.3333, 1.0, 0.3258], ["H", 0.1667, 0.1667, 0.3258], ["H", 0.3333, 0.5, 0.3258], ["H", 0.5, 0.8333, 0.3258], ["H", 0.6667, 0.6667, 0.3258], ["H", 0.6667, 0.1667, 0.3258], ["H", 0.8333, 0.5, 0.3258], ["H", 0.0, 0.8333, 0.3258], ["H", 1.0, 0.3333, 0.3258], ["Ga", 0.9963, 0.4976, 0.9977], ["Ga", 0.1669, 0.833, 0.0007], ["Ga", 0.0022, 0.0003, 0.999], ["Ga", 0.1646, 0.3337, 0.0001], ["Ga", 0.3335, 0.665, 0.0012], ["Ga", 0.3314, 0.1689, 0.0041], ["Ga", 0.4978, 0.4962, 0.9987], ["Ga", 0.6669, 0.8346, 0.9988], ["Ga", 0.4996, 1.0, 0.0013], ["Ga", 0.6665, 0.3327, 0.0007], ["Ga", 0.8331, 0.6679, 0.997], ["Ga", 0.8319, 0.1638, 0.0019], ["N", 0.1638, 0.6636, 0.012], ["N", 0.3331, 0.0001, 0.014], ["N", 0.1621, 0.1675, 0.0139], ["N", 0.3332, 0.4977, 0.0128], ["N", 0.5006, 0.833, 0.0138], ["N", 0.5022, 0.3344, 0.0141], ["N", 0.6644, 0.6654, 0.0113], ["N", 0.8352, 0.9979, 0.0128], ["N", 0.6666, 0.1669, 0.0134], ["N", 0.8329, 0.5008, 0.012], ["N", 0.9995, 0.833, 0.0126], ["N", 0.9979, 0.3343, 0.0134], ["Ga", 0.1656, 0.6656, 0.0524], ["Ga", 0.3333, 0.9994, 0.0534], ["Ga", 0.1646, 0.1666, 0.0532], ["Ga", 0.3337, 0.4993, 0.0526], ["Ga", 0.5007, 0.8333, 0.053], ["Ga", 0.5012, 0.3346, 0.0533], ["Ga", 0.6666, 0.6665, 0.0516], ["Ga", 0.8337, 0.9991, 0.0526], ["Ga", 0.6666, 0.167, 0.0531], ["Ga", 0.8339, 0.5009, 0.052], ["Ga", 0.9992, 0.8331, 0.0522], ["Ga", 0.0001, 0.3343, 0.0527], ["N", 0.0, 0.5, 0.0659], ["N", 0.1667, 0.8333, 0.0659], ["N", 0.0, 0.0, 0.0659], ["N", 0.1667, 0.3333, 0.0659], ["N", 0.3333, 0.6667, 0.0659], ["N", 0.3333, 0.1667, 0.0659], ["N", 0.5, 0.5, 0.0659], ["N", 0.6667, 0.8333, 0.0659], ["N", 0.5, 0.0, 0.0659], ["N", 0.6667, 0.3333, 0.0659], ["N", 0.8333, 0.6667, 0.0659], ["N", 0.8333, 0.1667, 0.0659], ["Ga", 0.0, 0.5, 0.1057], ["Ga", 0.1667, 0.8333, 0.1057], ["Ga", 0.0, 0.0, 0.1057], ["Ga", 0.1667, 0.3333, 0.1057], ["Ga", 0.3333, 0.6667, 0.1057], ["Ga", 0.3333, 0.1667, 0.1057], ["Ga", 0.5, 0.5, 0.1057], ["Ga", 0.6667, 0.8333, 0.1057], ["Ga", 0.5, 0.0, 0.1057], ["Ga", 0.6667, 0.3333, 0.1057], ["Ga", 0.8333, 0.6667, 0.1057], ["Ga", 0.8333, 0.1667, 0.1057], ["N", 0.1667, 0.6667, 0.1187], ["N", 0.3333, 1.0, 0.1187], ["N", 0.1667, 0.1667, 0.1187], ["N", 0.3333, 0.5, 0.1187], ["N", 0.5, 0.8333, 0.1187], ["N", 0.5, 0.3333, 0.1187], ["N", 0.6667, 0.6667, 0.1187], ["N", 0.8333, 1.0, 0.1187], ["N", 0.6667, 0.1667, 0.1187], ["N", 0.8333, 0.5, 0.1187], ["N", 0.0, 0.8333, 0.1187], ["N", 1.0, 0.3333, 0.1187], ["Ga", 0.1667, 0.6667, 0.1586], ["Ga", 0.3333, 1.0, 0.1586], ["Ga", 0.1667, 0.1667, 0.1586], ["Ga", 0.3333, 0.5, 0.1586], ["Ga", 0.5, 0.8333, 0.1586], ["Ga", 0.5, 0.3333, 0.1586], ["Ga", 0.6667, 0.6667, 0.1586], ["Ga", 0.8333, 1.0, 0.1586], ["Ga", 0.6667, 0.1667, 0.1586], ["Ga", 0.8333, 0.5, 0.1586], ["Ga", 0.0, 0.8333, 0.1586], ["Ga", 1.0, 0.3333, 0.1586], ["N", 0.0, 0.5, 0.1716], ["N", 0.1667, 0.8333, 0.1716], ["N", 0.0, 0.0, 0.1716], ["N", 0.1667, 0.3333, 0.1716], ["N", 0.3333, 0.6667, 0.1716], ["N", 0.3333, 0.1667, 0.1716], ["N", 0.5, 0.5, 0.1716], ["N", 0.6667, 0.8333, 0.1716], ["N", 0.5, 0.0, 0.1716], ["N", 0.6667, 0.3333, 0.1716], ["N", 0.8333, 0.6667, 0.1716], ["N", 0.8333, 0.1667, 0.1716], ["Ga", 0.0, 0.5, 0.2114], ["Ga", 0.1667, 0.8333, 0.2114], ["Ga", 0.0, 0.0, 0.2114], ["Ga", 0.1667, 0.3333, 0.2114], ["Ga", 0.3333, 0.6667, 0.2114], ["Ga", 0.3333, 0.1667, 0.2114], ["Ga", 0.5, 0.5, 0.2114], ["Ga", 0.6667, 0.8333, 0.2114], ["Ga", 0.5, 0.0, 0.2114], ["Ga", 0.6667, 0.3333, 0.2114], ["Ga", 0.8333, 0.6667, 0.2114], ["Ga", 0.8333, 0.1667, 0.2114], ["N", 0.1667, 0.6667, 0.2244], ["N", 0.3333, 1.0, 0.2244], ["N", 0.1667, 0.1667, 0.2244], ["N", 0.3333, 0.5, 0.2244], ["N", 0.5, 0.8333, 0.2244], ["N", 0.5, 0.3333, 0.2244], ["N", 0.6667, 0.6667, 0.2244], ["N", 0.8333, 1.0, 0.2244], ["N", 0.6667, 0.1667, 0.2244], ["N", 0.8333, 0.5, 0.2244], ["N", 0.0, 0.8333, 0.2244], ["N", 1.0, 0.3333, 0.2244], ["H", 0.3333, 1.0, 0.2452], ["H", 0.1667, 0.1667, 0.2452], ["H", 0.3333, 0.5, 0.2452], ["H", 0.5, 0.8333, 0.2452], ["H", 0.6667, 0.6667, 0.2452], ["H", 0.6667, 0.1667, 0.2452], ["H", 0.8333, 0.5, 0.2452], ["H", 0.0, 0.8333, 0.2452], ["H", 1.0, 0.3333, 0.2452], ["O", 0.823, 0.5963, 0.7694], ["O", 0.8639, 0.3365, 0.9125], ["Pr", 0.8494, 0.5449, 0.9268], ["Pr", 0.3047, 0.0102, 0.8783], ["Nb", 0.654, 0.5298, 0.6327], ["Nb", 0.8134, 0.1382, 0.6794], ["O", 0.1853, 0.8577, 0.9632], ["Nb", 0.1004, 0.28, 0.7885], ["O", 0.5225, 0.9927, 0.8152], ["O", 0.4808, 0.4475, 0.962], ["O", 0.6081, 0.6355, 0.652], ["Nb", 0.323, 0.175, 0.6451], ["O", 0.9897, 0.9203, 0.8607], ["O", 0.3187, 0.1778, 0.9671], ["O", 0.5967, 0.4192, 0.9124], ["O", 0.0013, 0.0461, 0.6076], ["O", 0.7859, 0.9716, 0.824], ["O", 0.242, 0.5246, 0.6817], ["O", 0.1877, 0.7543, 0.7875], ["O", 0.8378, 0.1619, 0.964], ["Nb", 0.0187, 0.191, 0.6287], ["O", 0.0286, 0.0054, 0.9608], ["O", 0.4928, 0.9539, 0.8704], ["O", 0.2166, 0.8383, 0.8407], ["O", 0.7806, 0.0673, 0.7159], ["O", 0.6311, 0.9636, 0.6703], ["O", 0.9716, 0.335, 0.6535], ["O", 0.5037, 0.9894, 0.9641], ["O", 0.5038, 0.4865, 0.606], ["O", 0.35, 0.6575, 0.6093], ["Nb", 0.8377, 0.3753, 0.6316], ["O", 0.8127, 0.7244, 0.8992], ["O", 0.8394, 0.7413, 0.8264], ["Nb", 0.4839, 0.8335, 0.9457], ["O", 0.3558, 0.6768, 0.964], ["O", 0.3813, 0.8423, 0.9155], ["Nb", 0.8765, 0.2259, 0.8828], ["O", 0.5358, 0.0065, 0.6098], ["O", 0.9348, 0.1227, 0.7723], ["O", 0.1625, 0.3446, 0.6079], ["O", 0.0889, 0.3561, 0.7516], ["O", 0.1735, 0.9621, 0.6559], ["O", 0.7926, 0.0258, 0.8834], ["Nb", 0.0735, 0.5003, 0.6888], ["O", 0.9737, 0.4718, 0.9598], ["Pr", 0.0088, 0.5408, 0.7675], ["O", 0.1371, 0.3399, 0.9631], ["O", 0.3599, 0.0897, 0.7832], ["O", 0.6661, 0.8569, 0.9616], ["O", 0.4696, 0.3554, 0.6497], ["O", 0.7098, 0.201, 0.6556], ["O", 0.5989, 0.6199, 0.8036], ["O", 0.0269, 0.3465, 0.8636], ["O", 0.3198, 0.5829, 0.8188], ["O", 0.4421, 0.109, 0.6612], ["Nb", 0.8965, 0.2116, 0.7423], ["O", 0.2879, 0.3082, 0.788], ["O", 0.6989, 0.5219, 0.8588], ["Nb", 0.9766, 0.3023, 0.9442], ["O", 0.6434, 0.3185, 0.9622], ["O", 0.975, 0.4932, 0.6075], ["Nb", 0.4516, 0.7713, 0.8843], ["O", 0.1522, 0.808, 0.6078], ["Nb", 0.4926, 0.3061, 0.9435], ["Nb", 0.4786, 0.601, 0.8309], ["O", 0.5763, 0.7895, 0.9142], ["Nb", 0.1904, 0.0042, 0.9446], ["Nb", 0.7546, 0.5596, 0.803], ["O", 0.2731, 0.646, 0.8773], ["O", 0.9415, 0.3072, 0.7034], ["Nb", 0.5281, 0.0135, 0.6476], ["O", 0.3247, 0.152, 0.6085], ["O", 0.9025, 0.54, 0.8161], ["Nb", 0.6383, 0.0024, 0.8405], ["O", 0.0583, 0.4072, 0.8026], ["O", 0.0591, 0.6298, 0.6636], ["O", 0.0629, 0.1562, 0.8202], ["O", 0.0782, 0.9305, 0.8026], ["O", 0.5563, 0.7889, 0.8491], ["O", 0.3476, 0.84, 0.6524], ["O", 0.47, 0.5719, 0.8762], ["Pr", 0.3545, 0.5157, 0.6405], ["O", 0.9802, 0.6321, 0.8764], ["Pr", 0.1118, 0.5688, 0.8411], ["Nb", 0.5105, 0.4276, 0.8753], ["O", 0.8395, 0.6707, 0.9605], ["Nb", 0.8707, 0.7016, 0.8653], ["Pr", 0.8336, 0.9222, 0.9226], ["O", 0.6822, 0.3352, 0.6079], ["Nb", 0.2411, 0.9171, 0.8058], ["O", 0.794, 0.6526, 0.6081], ["O", 0.9868, 0.1942, 0.9154], ["O", 0.7379, 0.1911, 0.8544], ["O", 0.8161, 0.3007, 0.7563], ["O", 0.1133, 0.9418, 0.9112], ["O", 0.3358, 0.1176, 0.8335], ["Nb", 0.9515, 0.9621, 0.8262], ["O", 0.4396, 0.4061, 0.837], ["O", 0.5987, 0.3656, 0.801], ["O", 0.3754, 0.251, 0.8813], ["O", 0.7833, 0.4814, 0.6523], ["Nb", 0.1684, 0.8021, 0.6448], ["O", 0.8633, 0.1981, 0.6091], ["O", 0.9149, 0.0754, 0.6612], ["Nb", 0.4044, 0.2456, 0.805], ["O", 0.3785, 0.1226, 0.9247], ["O", 0.1892, 0.2345, 0.6515], ["O", 0.0781, 0.5808, 0.721]]}, "definitions": "The barrier for holes is the channel's valence edge less the insulator's, and that for electrons is the insulator's conduction edge less the channel's. By our own rule, the glass's valence edge passes over one filled level for every 20 anions, which in oxides usually puts it 0.2 to 0.7 eV under the highest, and with nitrogen can put it further. Its conduction edge passes over up to as many empty levels that are spread over fewer than ten atoms.", "run_times": ["r²SCAN and HSE06 on the channel's crystal in our DFT code (4 atoms): 11 s on 16 vCPUs (Intel Xeon).", "melt, quench and vibrations of the glass with PET-MAD, 6 runs (99 atoms): 1,086 to 1,488 s each on 4 vCPUs (Intel Xeon).", "r²SCAN relaxation of the glass in our DFT code, 6 runs (99 atoms): 230 to 837 s each on 16 vCPUs (AMD EPYC).", "levels of the glass in our DFT code, once with HSE06 and twice with dielectric-dependent PBE0, 6 runs (99 atoms): 269 to 828 s each on 16 vCPUs (AMD EPYC, Intel Xeon).", "melt and quench of the insulator on the channel with PET-MAD, 10 runs (276 atoms): 1,212 to 19,611 s each on 16 vCPUs (AMD EPYC).", "r²SCAN relaxation of the stack in our DFT code, 10 runs (366 atoms): 498 to 903 s each on 16 vCPUs (AMD EPYC, Intel Xeon)."]}